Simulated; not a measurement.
{"formula": "Ge3O4", "space_group": "P4_2/mbc", "property": "electric field gradients and quadrupole couplings", "method": {"name": "r²SCAN", "program": "dft", "known_error": "In our tests on 74 crystals, 83 quadrupole couplings of various elements lay typically 10% from the measured ones, and within 25% four times in five, though small ones can be far off."}, "notes": ["The gradients are for atoms at rest. Vzz is the tensor's principal value of largest size. A coupling is the size of eQVzz/h, for the isotope's tabulated quadrupole moment Q (Stone, IAEA, INDC(NDS)-0833, 2021). A site's number counts its element's sites in the structure's order.", "The remaining notes are on the crystal's structure and ground state.", "The gap in r²SCAN is typically 20 to 30% too narrow, by our tests."], "caution": "The crystal's structure or ground state is in some doubt; see the notes after the results.", "structure": {"cell": {"a": 8.042, "c": 5.641}, "sites": [["Ge", "4d", 0, 0.5, 0.25], ["Ge", "8h", 0.148, 0.1674, 0], ["O", "8g", 0.3317, 0.8317, 0.25], ["O", "8h", 0.1023, 0.6203, 0]], "relaxed_in": "r²SCAN", "starting_structure": "a guess, made by putting other elements into another crystal's structure, and relaxing or resizing it with learned potentials"}, "values": {"sites": {"Ge1": {"Vzz_1e21_V_per_m2": -1.93, "asymmetry": 0.24, "isotope": "73Ge", "quadrupole_coupling_size_MHz": 9.14, "highest_NQR_line_MHz": 1.52}, "Ge2": {"Vzz_1e21_V_per_m2": -16.0, "asymmetry": 0.37, "isotope": "73Ge", "quadrupole_coupling_size_MHz": 76.0, "highest_NQR_line_MHz": 12.5}, "O1": {"Vzz_1e21_V_per_m2": -10.4, "asymmetry": 0.08, "Vzz_axis": "at 90° to its shortest bond (to Ge)", "isotope": "17O", "quadrupole_coupling_size_MHz": 6.42, "highest_NQR_line_MHz": 1.92}, "O2": {"Vzz_1e21_V_per_m2": -8.44, "asymmetry": 0.08, "Vzz_axis": "at right angles to c", "isotope": "17O", "quadrupole_coupling_size_MHz": 5.22, "highest_NQR_line_MHz": 1.57}}}, "ground_state": {"method": "r²SCAN", "program": "dft", "energy_above_hull_meV_per_atom": 100, "magnetic_order": "none"}, "notes_on_the_results": {"notes": ["By Löwdin's projections, O1's p orbital along the axis of Vzz holds 1.86 electrons, and the two across it 1.57 each on average; O2's p orbital along the axis of Vzz holds 1.80 electrons, and the two across it 1.60 each on average. These counts move charge from anions to cations, so they compare only between sites with like neighbours, and to about 0.03 electron. In our tests such counts followed large changes of a gradient, but not always those of about 10%.", "The remaining notes are on the crystal's structure and ground state.", "The crystal's relaxation began in space group Pbam with 28 atoms in the primitive cell, and ended within 0.03 Å of the higher symmetry of space group P4_2/mbc.", "Learned potentials relaxed some other structures of this formula and put them higher, and DFT didn't calculate them, so one may still be lower."]}, "run_times": {"this_property": ["r²SCAN single point with electric field gradients (28 atoms, 175 k-points): 11 s on 16 vCPUs (AMD EPYC).", "r²SCAN single point (28 atoms, 175 k-points): 12 s on 16 vCPUs (AMD EPYC).", "Together these used 6.1 vCPU-minutes."]}}